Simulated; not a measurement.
{"formula": "MgMnV4O12", "space_group": "P1", "property": "electric field gradients and quadrupole couplings", "method": {"name": "r²SCAN+U (U = 1.7 eV on Mn and 1 eV on V)", "program": "dft", "known_error": "In our tests on 74 crystals, none a known magnet or with a U, 83 quadrupole couplings lay typically 10% from the measured ones, but small ones can be far off, and in four salts with nearly degenerate d orbitals Fe's Mössbauer splittings were mostly 1.6 to 3 times too large."}, "notes": ["The gradients are for atoms at rest. Vzz is the tensor's principal value of largest size. A coupling is the size of eQVzz/h, for the isotope's tabulated quadrupole moment Q (Stone, IAEA, INDC(NDS)-0833, 2021). A site's number counts its element's sites in the structure's order.", "The gradients are those of the magnetic state, whose order, uneven filling of the orbitals or slight distortion can give a site a gradient or an asymmetry that the structure's symmetry forbids. Where it makes a site's atoms differ, the largest is given. An NQR line leaves out the hyperfine field of that order, which would split it.", "The remaining notes are on the crystal's structure and ground state.", "In our tests on oxides, the gap in r²SCAN with a U missed measured ones by 0.5 eV on average, and was about as often too wide as too narrow.", "r²SCAN+U can choose the wrong magnetic order, or give one to a crystal that really has none."], "caution": "Some of these results are doubtful; see the notes after them.", "values": {"sites": {"Mg": {"Vzz_1e21_V_per_m2": 0.63, "asymmetry": 0.47, "isotope": "25Mg", "quadrupole_coupling_size_MHz": 3.02, "highest_NQR_line_MHz": 0.87}, "Mn": {"Vzz_1e21_V_per_m2": 2.96, "asymmetry": 0.78, "isotope": "55Mn", "quadrupole_coupling_size_MHz": 23.6, "highest_NQR_line_MHz": 6.48}, "V1": {"Vzz_1e21_V_per_m2": -4.2, "asymmetry": 0.64, "Vzz_axis": "at 36° to its shortest bond (to O)", "isotope": "51V", "quadrupole_coupling_size_MHz": 5.28, "highest_NQR_line_MHz": 1.08}, "V2": {"Vzz_1e21_V_per_m2": -5.11, "asymmetry": 0.56, "Vzz_axis": "at 28° to its shortest bond (to O)", "isotope": "51V", "quadrupole_coupling_size_MHz": 6.42, "highest_NQR_line_MHz": 1.33}, "V3": {"Vzz_1e21_V_per_m2": 7.75, "asymmetry": 0.1, "Vzz_axis": "towards a neighbouring O", "isotope": "51V", "quadrupole_coupling_size_MHz": 9.75, "highest_NQR_line_MHz": 2.09}, "V4": {"Vzz_1e21_V_per_m2": 4.06, "asymmetry": 0.53, "Vzz_axis": "at 42° to its shortest bond (to O)", "isotope": "51V", "quadrupole_coupling_size_MHz": 5.1, "highest_NQR_line_MHz": 1.06}, "O1": {"Vzz_1e21_V_per_m2": 4.68, "asymmetry": 0.63, "isotope": "17O", "quadrupole_coupling_size_MHz": 2.9, "highest_NQR_line_MHz": 0.816}, "O2": {"Vzz_1e21_V_per_m2": 5.71, "asymmetry": 0.34, "isotope": "17O", "quadrupole_coupling_size_MHz": 3.53, "highest_NQR_line_MHz": 1.04}, "O3": {"Vzz_1e21_V_per_m2": 2.27, "asymmetry": 0.61, "isotope": "17O", "quadrupole_coupling_size_MHz": 1.4, "highest_NQR_line_MHz": 0.396}, "O4": {"Vzz_1e21_V_per_m2": 3.47, "asymmetry": 0.31, "isotope": "17O", "quadrupole_coupling_size_MHz": 2.15, "highest_NQR_line_MHz": 0.633}, "O5": {"Vzz_1e21_V_per_m2": 2.8, "asymmetry": 0.71, "isotope": "17O", "quadrupole_coupling_size_MHz": 1.73, "highest_NQR_line_MHz": 0.481}, "O6": {"Vzz_1e21_V_per_m2": -5.35, "asymmetry": 0.47, "isotope": "17O", "quadrupole_coupling_size_MHz": 3.31, "highest_NQR_line_MHz": 0.954}, "O7": {"Vzz_1e21_V_per_m2": 2.43, "asymmetry": 0.1, "isotope": "17O", "quadrupole_coupling_size_MHz": 1.51, "highest_NQR_line_MHz": 0.451}, "O8": {"Vzz_1e21_V_per_m2": -4.88, "asymmetry": 0.53, "isotope": "17O", "quadrupole_coupling_size_MHz": 3.02, "highest_NQR_line_MHz": 0.864}, "O9": {"Vzz_1e21_V_per_m2": -3.99, "asymmetry": 0.56, "isotope": "17O", "quadrupole_coupling_size_MHz": 2.47, "highest_NQR_line_MHz": 0.702}, "O10": {"Vzz_1e21_V_per_m2": -4.09, "asymmetry": 0.47, "isotope": "17O", "quadrupole_coupling_size_MHz": 2.53, "highest_NQR_line_MHz": 0.73}, "O11": {"Vzz_1e21_V_per_m2": -3.56, "asymmetry": 0.39, "isotope": "17O", "quadrupole_coupling_size_MHz": 2.2, "highest_NQR_line_MHz": 0.642}, "O12": {"Vzz_1e21_V_per_m2": 2.56, "asymmetry": 0.93, "isotope": "17O", "quadrupole_coupling_size_MHz": 1.59, "highest_NQR_line_MHz": 0.424}}}, "structure": {"cell": {"a": 4.869, "b": 5.22, "c": 7.623, "alpha": 96.74, "beta": 90.81, "gamma": 90.28}, "sites": [["Mg", "1a", -0.0003, -0.0034, 0.0023], ["Mn", "1a", 0.5029, 0.4852, 0.006], ["V", "1a", 0.0104, 0.5467, 0.7052], ["V", "1a", 0.5072, 0.0501, 0.7047], ["V", "1a", 0.5083, 0.0893, 0.2531], ["V", "1a", 0.9986, 0.6003, 0.2539], ["O", "1a", 0.1561, 0.6228, 0.9245], ["O", "1a", 0.1734, 0.9024, 0.2372], ["O", "1a", 0.1873, 0.293, 0.6344], ["O", "1a", 0.2845, 0.4027, 0.2462], ["O", "1a", 0.3176, 0.7969, 0.6425], ["O", "1a", 0.3663, 0.1409, 0.9265], ["O", "1a", 0.6136, 0.0992, 0.4577], ["O", "1a", 0.69, 0.7854, 0.1264], ["O", "1a", 0.6995, 0.4233, 0.7604], ["O", "1a", 0.7836, 0.3056, 0.1315], ["O", "1a", 0.8102, 0.9237, 0.7653], ["O", "1a", 0.8914, 0.6095, 0.4561]], "relaxed_in": "r²SCAN+U (U = 1.7 eV on Mn and 1 eV on V)", "starting_structure": "a calculated one from the Materials Project"}, "ground_state": {"method": "r²SCAN+U", "program": "dft", "energy_above_hull_meV_per_atom": 77, "magnetic_order": "ferromagnetic"}, "notes_on_the_results": {"notes": ["By Löwdin's projections, V1's d orbitals hold 3.18 electrons, and dxy + dx²−y² − (dxz + dyz)/2 − dz² is −0.14, with z along the axis of Vzz; V2's d orbitals hold 3.16 electrons, and dxy + dx²−y² − (dxz + dyz)/2 − dz² is −0.17, with z along the axis of Vzz; V3's d orbitals hold 3.21 electrons, and dxy + dx²−y² − (dxz + dyz)/2 − dz² is +0.36, with z along the axis of Vzz. These counts move charge from anions to cations, so they compare only between sites with like neighbours, and to about 0.03 electron. A positive imbalance makes Vzz more positive, but uneven p orbitals, which aren't counted, often outweigh it.", "Where the asymmetry is near 1, Vzz's sign and axis say little.", "The remaining notes are on the crystal's structure and ground state.", "Learned potentials relaxed some other structures of this formula and put them higher, and DFT didn't calculate them, so one may still be lower.", "The electrons with a U may settle in several states, and this is the lowest that a search found in this cell."]}, "run_times": {"this_property": ["r²SCAN+U single point with electric field gradients (18 atoms, 192 k-points, spin-polarised): 69 s on 16 vCPUs (AMD EPYC).", "r²SCAN+U single point (18 atoms, 192 k-points, spin-polarised): 88 s on 16 vCPUs (AMD EPYC).", "Together these used 42 vCPU-minutes."]}}